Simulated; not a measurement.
{"formula": "MgCo6Ga5", "space_group": "Immm", "property": "altermagnetism and spin splitting", "method": {"name": "r²SCAN", "program": "dft", "known_error": "Its classing of a given order agreed with a second analysis for all 137 antiferromagnets in our tests, so it is as sure as the calculated order and structure."}, "notes": ["The remaining notes are on the crystal's structure and ground state.", "r²SCAN puts the magnetic metals Cr, Fe and Co too low in energy beside many of their compounds, so one that has been made can seem unstable, most of all where that element is among its competing phases.", "r²SCAN can give a metal moments that are too large, or that the real one lacks, and can choose the wrong order."], "caution": "The crystal's structure or ground state is in some doubt; see the notes after the results.", "structure": {"cell": {"a": 4.099, "b": 5.686, "c": 12.287}, "sites": [["Mg", "2a", 0, 0, 0], ["Co", "4h", 0, 0.2358, 0.5], ["Co", "8l", 0, 0.2571, 0.1715], ["Ga", "2d", 0.5, 0, 0.5], ["Ga", "4i", 0, 0, 0.3317], ["Ga", "4j", 0.5, 0, 0.1598]], "relaxed_in": "r²SCAN", "starting_structure": "a calculated one from the Alexandria database"}, "values": {"is_altermagnet": false, "largest_spin_moment_within_a_sphere_μB": 0.88}, "ground_state": {"method": "r²SCAN", "program": "dft", "energy_above_hull_meV_per_atom": 21, "magnetic_order": "antiferromagnetic"}, "notes_on_the_results": {"notes": ["In the calculated order, spins are opposed in all of the Co1–Co1 pairs at 2.68 Å and in all of the Co2–Co2 pairs at 2.76 Å. An element's sites are numbered as they come in the structure. The real crystal's pattern can be another.", "It isn't an altermagnet, since a translation takes one spin's atoms to the other's, which makes the two spins' bands the same at every k-point. None of the orders that were searched is one.", "The remaining notes are on the crystal's structure and ground state.", "In its magnetic order, a distortion strains the crystal by up to 2.0%, which is averaged out in the structure that is given."]}}